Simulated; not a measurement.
{"formula": "CaAu2Zn2Ga2", "space_group": "R-3m", "property": "optical response and colour of a metal", "method": {"name": "r²SCAN", "program": "dft", "known_error": "In our tests on 21 metals, its reflectance near 633 nm missed the measured one by 4 percentage points in the median, but by 19 to 28 in copper, TiN and AuAl₂, and in an earlier test by 38 in VN."}, "notes": ["The spectrum is that of independent particles, without local fields or spin–orbit coupling. The free electrons' damping isn't calculated, but taken as 0.1 eV. The transitions between bands are smeared by 0.1 eV, and their lifetimes, which would smooth peaks and dips, are left out.", "A reflectance is a flat surface's at normal incidence, and the colour is that of its mirror reflection in daylight. They and ε are means over polarisations. The film is free-standing and has that mean ε, and the sunlight is AM1.5G. The sphere is far smaller than the wavelength, and a value for a range is a mean over photon energy. The dip is the lowest clear local minimum from 390 to 750 nm, and its place is only rough.", "r²SCAN puts the filled d bands of Au too high, so any transitions from them begin too low, in a true metal by some tenths of an eV.", "The lowest plasmon is taken as the first energy at which ε₁ rises through zero with an ε₂ under 2, or under 5 if that zero is sharp. The strongest peak of energy loss can lie far higher. Over 8 eV ε₁ often grazes zero, so the plasmon can be many eV wide, and another zero could have counted. Its energy hasn't been tested against measurement."], "values": {"unscreened_plasma_energy_of_free_electrons_eV": 6.13, "least_unscreened_plasma_energy_over_polarisations_eV": 4.64, "polarisation_of_plasmon_and_onset": "across c", "lowest_plasmon_eV": 12.75, "interband_onset_eV": null, "reflectance_percent": {"450 nm": 54, "550 nm": 57, "633 nm": 64, "650 nm": 66}, "permittivity_at_633_nm": {"ε1": -8.8, "ε2": 10}, "dip_in_reflectance": {"wavelength_nm": 410, "reflectance_percent": 50}, "interband_ε2": {"0.5 eV": 68, "0.75 eV": 57, "1 eV": 50, "1.25 eV": 21, "1.5 eV": 13, "2 eV": 9.9, "3 eV": 9.9, "5 eV": 4.9}, "plasmonic_quality_−ε1/ε2_at_633_nm": 0.85, "colour_CIELAB": {"L*": 81, "a*": 3, "b*": 4, "C*": 5}, "sunlight_absorbed_by_an_opaque_piece_percent": 30, "daylight_through_a_10_nm_film_percent": 35, "width_of_hyperbolic_range_eV": 0.0, "absorption_of_a_small_sphere_in_water_um2_per_um3": {"400 to 700 nm": 22, "700 to 1350 nm": 4.1}, "mean_interband_ε2_from_800_to_2500_nm": 41}, "structure": {"cell": {"a": 4.362, "c": 24.504}, "sites": [["Ca", "3a", 0, 0, 0], ["Au", "6c", 0, 0, 0.2436], ["Zn", "6c", 0, 0, 0.1359], ["Ga", "6c", 0, 0, 0.4121]], "relaxed_in": "r²SCAN", "starting_structure": "a calculated one from the Alexandria database"}, "ground_state": {"method": "r²SCAN", "program": "dft", "energy_above_hull_meV_per_atom": 53, "magnetic_order": "none"}, "notes_on_the_results": {"notes": ["The free electrons' plasma energy is 6.13 eV (6.8 across c and 4.6 along c). The plasmon is given for light polarised across c, where the crystal conducts best. With the transitions between bands, the lowest plasmon lies at 12.75 eV, where that polarisation's ε₁ rises through zero and ε₂, with the free electrons' part, is 1.0.", "For light polarised across c, the ε₂ of the transitions between bands is already over 1 at 0.3 eV, the lowest energy that is looked at, so no onset is given. A clear window, in which it stays under 1 just above the plasmon, is looked for only where the plasmon lies under 5 eV.", "At 633 nm, by axis, ε is −13 + 9.8i across c and −0.80 + 11i along c. Depending on the polarisation, it reflects 74% across c and 46% along c, a contrast of 28 points.", "The absorption of a small sphere of it in water has no strong, clear peak between 0.5 and 5 eV, but rises to 99 μm² per μm³ by 5 eV. The sphere's plasmon needs ε₁ near −3.5 and a small ε₂.", "From 3.90 eV to 4.47 eV, ε₁ is negative for one polarisation and positive for another, and that is the widest of several such stretches. But to count as hyperbolic it has to be larger in size than ε₂ in both, and no such range is 0.05 eV wide. Within that stretch it comes nearest at 4.04 eV, where ε is −5.8 + 6.7i across c and 0.68 + 5.6i along c."]}, "run_times": {"this_property": ["r²SCAN single point with independent-particle optics (7 atoms, 500 k-points, 95 bands, k·p interpolation between the k-points): 60 s on 4 vCPUs (AMD EPYC)."]}}